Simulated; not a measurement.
{"formula": "Sr2Ag2NiO2Se2", "space_group": "I4/mmm", "property": "electric field gradients and quadrupole couplings", "method": {"name": "r²SCAN", "program": "our DFT code", "known_error": "In our tests on 74 crystals, none a known magnet or with a U, 83 quadrupole couplings lay typically 10% from the measured ones, but small ones can be far off, and in four salts with nearly degenerate d orbitals Fe's Mössbauer splittings were mostly 1.6 to 3 times too large."}, "notes": ["The gradients are for atoms at rest. Vzz is the tensor's principal value of largest size. A coupling is the size of eQVzz/h, for the isotope's tabulated quadrupole moment Q (Stone, IAEA, INDC(NDS)-0833, 2021).", "The gradient at Ni is less sure than the known error says. In our repeats of gradients over 0.3 × 10²¹ V/m² that passed our other checks, our DFT code's and VASP's sizes differed by over a quarter at 17 of 48 sites of Ni and 12 of 44 of Ir, against 4% of all others.", "The gradients are those of the magnetic state, whose order, uneven filling of the orbitals or slight distortion can give a site a gradient or an asymmetry that the structure's symmetry forbids. Where it makes a site's atoms differ, the largest is given. An NQR line leaves out the hyperfine field of that order, which would split it.", "The remaining notes are on the crystal's structure and ground state.", "r²SCAN can choose the wrong magnetic order, or give one to a crystal that really has none."], "caution": "The crystal's structure or ground state is in some doubt; see the notes after the results.", "values": {"sites": {"Ag": {"Vzz_1e21_V_per_m2": -2.26, "asymmetry": 0.03}, "Sr": {"Vzz_1e21_V_per_m2": 3.16, "asymmetry": 0.0, "isotope": "87Sr", "quadrupole_coupling_size_MHz": 23.3, "highest_NQR_line_MHz": 3.89}, "Ni": {"Vzz_1e21_V_per_m2": 15.7, "asymmetry": 0.0, "isotope": "61Ni", "quadrupole_coupling_size_MHz": 61.4, "highest_NQR_line_MHz": 30.7}, "O": {"Vzz_1e21_V_per_m2": 8.05, "asymmetry": 0.27, "Vzz_axis": "at right angles to c (towards a neighbouring Ni)", "isotope": "17O", "quadrupole_coupling_size_MHz": 4.98, "highest_NQR_line_MHz": 1.47}, "Se": {"Vzz_1e21_V_per_m2": 16.8, "asymmetry": 0.0}}}, "structure": {"cell": {"a": 4.102, "c": 19.357}, "sites": [["Ag", "4d", 0, 0.5, 0.25], ["Sr", "4e", 0, 0, 0.4187], ["Ni", "2a", 0, 0, 0], ["O", "4c", 0, 0.5, 0], ["Se", "4e", 0, 0, 0.1537]], "relaxed_in": "r²SCAN", "starting_structure": "a calculated one from the Open Quantum Materials Database"}, "ground_state": {"method": "r²SCAN", "program": "our DFT code", "energy_above_hull_meV_per_atom": 22, "magnetic_order": "antiferromagnetic"}, "notes_on_the_results": {"notes": ["By Löwdin's projections, O's p orbital along the axis of Vzz holds 1.60 electrons, and the two across it 1.74 each on average. These counts move charge from anions to cations, so they compare only between sites with like neighbours, and to about 0.03 electron. In our tests an imbalance of under 0.2 electron followed the gradient poorly.", "The remaining notes are on the crystal's structure and ground state.", "Without a U, the gap in r²SCAN of a compound with moments on an open d shell can be several times too narrow."]}, "run_times": {"this_property": ["Our DFT code, r²SCAN single point with electric field gradients (18 atoms, 128 k-points, spin-polarised): 47 s on 16 vCPUs (AMD EPYC).", "Our DFT code, r²SCAN single point (18 atoms, 128 k-points, spin-polarised): 53 s on 16 vCPUs (AMD EPYC).", "Together these used 27 vCPU-minutes."]}}